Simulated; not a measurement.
{"formula": "PaIrAl5", "space_group": "P4/mmm", "property": "electric field gradients and quadrupole couplings", "method": {"name": "r²SCAN", "program": "dft", "known_error": "These runs use's own PAW data, which differ from the ground state's."}, "notes": ["The gradients are for atoms at rest. Vzz is the tensor's principal value of largest size. A coupling is the size of eQVzz/h, for the isotope's tabulated quadrupole moment Q (Stone, IAEA, INDC(NDS)-0833, 2021). A site's number counts its element's sites in the structure's order.", "Spin–orbit coupling is left out, which can move the gradients at and beside Pa and Ir. In our tests it moved some heavy elements' by next to nothing, and Bi's in Bi₂Se₃ by over half.", "The remaining notes are on the crystal's structure and ground state.", "Few compounds of Pa have been made, so a missing competing phase is likelier than usual.", "DFT can miss strong correlation in the 5f bands of protactinium, so the real states at the Fermi level may be quite different."], "caution": "Some of these results are doubtful; see the notes after them.", "structure": {"cell": {"a": 4.301, "c": 6.914}, "sites": [["Pa", "1a", 0, 0, 0], ["Ir", "1b", 0, 0, 0.5], ["Al", "1c", 0.5, 0.5, 0], ["Al", "4i", 0, 0.5, 0.3054]], "relaxed_in": "r²SCAN", "starting_structure": "a calculated one from the Alexandria database"}, "values": {"sites": {"Pa": {"Vzz_1e21_V_per_m2": null}, "Ir": {"Vzz_1e21_V_per_m2": -4.96, "asymmetry": 0.0, "Vzz_axis": "along c", "isotope": "191Ir", "quadrupole_coupling_size_MHz": 97.8, "highest_NQR_line_MHz": 48.9}, "Al1": {"Vzz_1e21_V_per_m2": 2.17, "asymmetry": 0.0, "isotope": "27Al", "quadrupole_coupling_size_MHz": 7.7, "highest_NQR_line_MHz": 2.31}, "Al2": {"Vzz_1e21_V_per_m2": 5.46, "asymmetry": 0.28, "isotope": "27Al", "quadrupole_coupling_size_MHz": 19.3, "highest_NQR_line_MHz": 5.72}}}, "ground_state": {"method": "r²SCAN", "program": "dft", "energy_above_hull_meV_per_atom": 0, "magnetic_order": "none"}, "notes_on_the_results": {"notes": ["In 10²¹ V/m², Vzz comes out as −6.77 (asymmetry 0.00) at Pa. That isn't given as a value, since the f shell may be partly filled, and this calculation can't be relied on for which of its orbitals are filled.", "By Löwdin's projections in the DFT code, Ir's d orbitals hold 8.15 electrons, and dxy + dx²−y² − (dxz + dyz)/2 − dz² is +0.03, with z along the axis of Vzz. These counts move charge from anions to cations, so they compare only between sites with like neighbours, and to about 0.03 electron. A positive imbalance makes Vzz more positive, but uneven p orbitals, which aren't counted, often outweigh it.", "The gradient at Ir is less sure than the known error says.", "At Al1 and Al2, a coarser mesh of k-points may change the gradient by up to a quarter, or by 0.04 × 10²¹ V/m² where it is small."]}, "run_times": {"this_property": ["r²SCAN single point with electric field gradients (7 atoms, 3,072 k-points): 62 s on 4 vCPUs (Intel Xeon).", "r²SCAN single point with electric field gradients on a coarser k-mesh as a check (7 atoms, 1,440 k-points): 60 s on 4 vCPUs (Intel Xeon).", "r²SCAN single point (7 atoms, 640 k-points): 23 s on 4 vCPUs (Intel Xeon).", "Together these used 9.7 vCPU-minutes."]}}